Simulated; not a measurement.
{"formula": "Ba8NiAu2Zn", "space_group": "P2/m", "property": "Bader charges", "method": {"name": "r²SCAN, with Bader's analysis of the density", "program": "our DFT code", "known_error": "In our tests on over 100 crystals, our DFT code's and VASP's mean charges of an element differed by 0.01 e in the median, and by about 0.3 e at most, in perchlorates, where our DFT code's match a calculation with all the electrons."}, "notes": ["Sites are numbered by element in the order of the structure's list, and are given only where an element's atoms differ by 0.05 e or more.", "A Bader charge is not an oxidation state: in a salt it's usually smaller, and in an alloy it also counts how the atoms share the space.", "Our own script averages the atoms' charges, and gives any maximum of the density on a bond between two like atoms of a non-metal or metalloid to those atoms.", "The values leave out spin–orbit coupling."], "caution": "Some of these results are doubtful; see the notes after them.", "values": {"mean_charges_e": null}, "structure": {"cell": {"a": 7.67, "b": 9.694, "c": 7.806, "beta": 91.12}, "sites": [["Ba", "2m", 0.277, 0, 0.6958], ["Ba", "2n", 0.2896, 0.5, 0.6822], ["Ba", "4o", 0.2085, 0.2303, 0.184], ["Ni", "1a", 0, 0, 0], ["Au", "2l", 0.5, 0.246, 0.5], ["Zn", "1b", 0, 0.5, 0]], "relaxed_in": "r²SCAN", "starting_structure": "a calculated one from the Alexandria database"}, "ground_state": {"method": "r²SCAN", "program": "our DFT code", "energy_above_hull_meV_per_atom": 65, "magnetic_order": "ferromagnetic", "kind_of_order_is_decided_in_this_method": false}, "notes_on_the_results": {"notes": ["A run for this analysis departs from the ground state's: a moment differs by 0.31 μB. So one of the two isn't converged, or they are in different states. For that reason its figures, which follow, don't count as the crystal's values.", "Bader charges, in e, as each element's mean: Ba +0.88, Ni −1.79, Au −1.74 and Zn −1.75.", "Where an element's atoms differ, their charges by site are: Ba1 +0.83, Ba2 +0.98 and Ba3 +0.86.", "The atoms' regions have mean volumes, in Å³, of: Ba 45.4, Ni 45.8, Au 54.6 and Zn 61.6.", "The remaining notes are on the crystal's structure and ground state.", "The magnetic order is undecided, since no order with opposed spins was tried. DFT often gives a metal weak moments that the real one lacks, so this one's may not be real."]}, "run_times": {"this_property": ["Our DFT code, r²SCAN single point with Bader charges, 2 runs (12 atoms, 150 k-points, spin-polarised): 2.7 to 5.6 min each on 16 vCPUs."]}}